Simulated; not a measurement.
{"formula": "Au2SbTe", "space_group": "R3m", "property": "optical response and colour of a metal", "method": {"name": "r²SCAN", "program": "dft", "known_error": "In our tests on 21 metals, its reflectance near 633 nm missed the measured one by 4 percentage points in the median, but by 19 to 28 in copper, TiN and AuAl₂, and in an earlier test by 38 in VN."}, "notes": ["The spectrum is that of independent particles, without local fields or spin–orbit coupling. The free electrons' damping isn't calculated, but taken as 0.1 eV. The transitions between bands are smeared by 0.1 eV, and their lifetimes, which would smooth peaks and dips, are left out.", "A reflectance is a flat surface's at normal incidence, and the colour is that of its mirror reflection in daylight. They and ε are means over polarisations. The film is free-standing and has that mean ε, and the sunlight is AM1.5G. The sphere is far smaller than the wavelength, and a value for a range is a mean over photon energy.", "r²SCAN puts the filled d bands of Au too high, so any transitions from them begin too low, in a true metal by some tenths of an eV.", "The lowest plasmon is taken as the first energy at which ε₁ rises through zero with an ε₂ under 2, or under 5 if that zero is sharp. The strongest peak of energy loss can lie far higher. Over 8 eV ε₁ often grazes zero, so the plasmon can be many eV wide, and another zero could have counted. Its energy hasn't been tested against measurement."], "structure": {"cell": {"a": 4.165, "c": 19.111}, "sites": [["Au", "3a", 0, 0, 0], ["Au", "3a", 0, 0, 0.2583], ["Sb", "3a", 0, 0, 0.5224], ["Te", "3a", 0, 0, 0.7426]], "relaxed_in": "r²SCAN", "starting_structure": "a calculated one from the Alexandria database"}, "values": {"unscreened_plasma_energy_of_free_electrons_eV": 6.2, "least_unscreened_plasma_energy_over_polarisations_eV": 5.85, "polarisation_of_plasmon_and_onset": "none, as they are those of the mean ε", "lowest_plasmon_eV": 13.28, "interband_onset_eV": null, "reflectance_percent": {"450 nm": 73, "550 nm": 77, "633 nm": 76, "650 nm": 75}, "permittivity_at_633_nm": {"ε1": -24, "ε2": 29}, "interband_ε2": {"0.5 eV": 89, "0.75 eV": 83, "1 eV": 54, "1.25 eV": 52, "1.5 eV": 48, "2 eV": 27, "3 eV": 9.5, "5 eV": 3.7}, "plasmonic_quality_−ε1/ε2_at_633_nm": 0.81, "colour_CIELAB": {"L*": 90, "a*": -1, "b*": 2, "C*": 3}, "sunlight_absorbed_by_an_opaque_piece_percent": 24, "daylight_through_a_10_nm_film_percent": 15, "width_of_hyperbolic_range_eV": 0.0, "absorption_of_a_small_sphere_in_water_um2_per_um3": {"400 to 700 nm": 10, "700 to 1350 nm": 2.5}, "mean_interband_ε2_from_800_to_2500_nm": 66}, "ground_state": {"method": "r²SCAN", "program": "dft", "energy_above_hull_meV_per_atom": 76, "magnetic_order": "none"}, "notes_on_the_results": {"notes": ["The free electrons' plasma energy is 6.20 eV (6.4 across c and 5.8 along c). With the transitions between bands, the lowest plasmon lies at 13.28 eV, where the mean ε₁ rises through zero and ε₂, with the free electrons' part, is 1.3.", "Up to 8 eV, the mean ε₂ of the transitions between bands has a local peak of 107 at 0.6 eV. It is already over 1 at 0.3 eV, the lowest energy that is looked at, so no onset is given. A clear window, in which it stays under 1 just above the plasmon, is looked for only where the plasmon lies under 5 eV.", "The absorption of a small sphere of it in water has no strong, clear peak between 0.5 and 5 eV, but rises to 142 μm² per μm³ by 5 eV. The sphere's plasmon needs ε₁ near −3.5 and a small ε₂."]}, "run_times": {"this_property": ["r²SCAN single point with independent-particle optics (4 atoms, 784 k-points, 64 bands, k·p interpolation between the k-points): 78 s on 4 vCPUs (Intel Xeon)."]}}